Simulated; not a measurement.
{"formula": "Er5CoSb2", "space_group": "Pnma", "property": "a calculation that gave no result", "of": {"calculation": "a calculation of field gradients", "settings": {"element": "Sb", "spin_orbit": false}}, "method": {"name": "a calculation of field gradients, for the crystal as relaxed in r²SCAN+rVV10", "program": "our DFT code"}, "notes": ["The remaining notes are on the crystal's structure and ground state.", "Er is calculated as trivalent, with its 4f electrons held in the core, so their moment and levels are left out. Its PAW file is pslibrary's, regenerated with an added f projector that was set by agreement with VASP."], "caution": "The crystal's structure or ground state is in some doubt; see the notes after the results.", "structure": {"cell": {"a": 11.968, "b": 8.624, "c": 7.75}, "sites": [["Er", "4c", 0.002, 0.25, 0.0495], ["Er", "4c", 0.1924, 0.25, 0.6244], ["Er", "4c", 0.2966, 0.25, 0.1564], ["Er", "8d", 0.0653, 0.5359, 0.3234], ["Co", "4c", 0.0097, 0.25, 0.4342], ["Sb", "8d", 0.1726, 0.0079, 0.932]], "relaxed_in": "r²SCAN+rVV10", "starting_structure": "a calculated one from the Materials Project"}, "ground_state": {"method": "r²SCAN+rVV10", "program": "our DFT code", "energy_above_hull_meV_per_atom": 0, "magnetic_order_without_4f_moments": "ferromagnetic", "kind_of_order_is_decided_in_this_method": false}, "notes_on_the_results": {"notes": ["The electrons settled in another state when they were calculated again.", "The remaining notes are on the crystal's structure and ground state.", "The magnetic order is undecided, since the lowest states are too close to rank with confidence. DFT often gives a metal weak moments, outside its 4f shells, that the real one lacks, so this one's may not be real. In the real crystal, ordered 4f spins can induce such weak moments, and set their order."]}, "run_times": {"this_calculation": ["Our DFT code, r²SCAN+rVV10 single point with electric field gradients, 2 runs (32 atoms, 144 k-points, spin-polarised): 5.5 to 8.8 min each on 16 vCPUs (AMD EPYC)."]}}